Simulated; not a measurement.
{"title": "AsH₂* → AsH* + H*, at a threefold atom at the trench's edge and the dimer atom that it bears (Ga–AsH₂ and As–H) on GaAs(001)-β2(2×4)", "sort": "decomposition of an adsorbed fragment", "process": "epitaxy on GaAs from the vapour, or its doping, pretreatment or contamination", "equation": "AsH₂* → AsH* + H*", "surface": "GaAs(001)-β2(2×4): two As dimers on top and one in a trench. It is clean but for the reacting site. The site is a threefold atom at the trench's edge and the dimer atom that it bears (Ga and As), of which the first bears AsH₂ and the second H. In the equation, * marks a group on the surface.", "series": [{"series": "decomposition of an adsorbed fragment, as the reaction changes (crystal: GaAs; face: (001)-β2(2×4); cover of the other sites: none; site: a threefold atom at the trench's edge and the dimer atom that it bears; other atom's group: H)", "what_changes": "the reaction", "here": "AsH₂* → AsH* + H*, at a threefold atom at the trench's edge and the dimer atom that it bears (Ga–AsH₂ and As–H)"}], "method": {"slab": "The slab has 7 atomic layers, and was built at the bulk's r²SCAN+rVV10 lattice constants. Its lowest two layers are held, as is the underside's ending of H on three dangling bonds in four. The top's reconstruction and cover were chosen, and weren't tested against others. For this record DFT relaxed all but the 56 held atoms of the slab's 128 (Ga₄₄As₅₇H₂₇), in a periodic cell of 15.97 by 15.97 Å at 90° (2.55 nm²) that is 22.5 Å high.", "dft": "Plane-wave PAW DFT in our DFT code, with a cutoff of 510 eV (around which the plane waves fade out), the single k-point (0.25, 0.25), Gaussian smearing of 0.02 eV and a dipole correction. Structures were converged on r²SCAN+rVV10's own forces, to 0.03 eV/Å unless a doubt says otherwise, by our optimiser, in which a learned potential only chooses the next point. Each energy is then a single point with a search for lower electronic states, magnetic ones included. The values in HSE06-D3(BJ), rev-vdW-DF2 and RPBE are such single points on r²SCAN+rVV10's structures, and not those methods' own minima or saddles. RPBE has no dispersion term, so can put a state that dispersion binds, as it does a large adsorbed molecule, far too high.", "search": "Paths were searched with the potential PET-MAD (PET-MAD-S 1.6, learned from r²SCAN without spin), with D3(BJ) added. From 6 choices of reacting atoms it relaxed 105 poses with the bonds half made, tried to climb from 13 of them to saddles, and drove the bonds from 10 other starts, and found 16 paths, repeats included. The choices were of these sorts: the group's H moves to a surface As atom that is three or more bonds from its site, and its As atom bonds to a surface Ga atom that is two bonds from its site; the group's H moves to a surface Ga atom that is two bonds from its site, and its As atom bonds to a surface Ga atom that is two bonds from its site. 3 of the lowest paths were then tried in DFT. The record gives one that runs downhill from the gas if there is one, and otherwise the lowest, preferring those without side reactions. Each saddle has a negative curvature in DFT, and was followed down on both sides. A lower path, or another reaction altogether, may exist.", "zero_point_terms": "They are harmonic, from the vibrations of 12 atoms at and around the reacting bonds, with all the others held. Each is for r²SCAN+rVV10's own states, and needn't suit a method whose value is between others.", "warnings": "The optimiser's points go through the program's interface for dynamics, which can warn of a trajectory's energy whenever the search jumps to an unrelated structure. A real change of electronic state at a given structure shows against its single point, and is then listed as a doubt."}, "known_errors": ["This sort of step missed our check against measurements. Against a barrier that we estimated from the measured lifetime of SiH₃ on Si(001) and an assumed prefactor, with zero-point terms added and the lowest of our mechanisms, r²SCAN+rVV10 was 0.34 eV too low (36% of its size). On the same structures the error was 0.34 eV (37%) in HSE06-D3(BJ), 0.53 eV (56%) in rev-vdW-DF2, 0.40 eV (43%) in RPBE.", "In 94 random steps of this kind, a second search with two to four times the tries found a path more than 0.1 eV lower, or one with no barrier, in 6, where barriers averaged 1.0 eV. Six slower ones hadn't ended, and neither search can find a mechanism that wasn't among its routes.", "On our structures, mostly of non-metals, VASP's single points repeated 133 of r²SCAN+rVV10's barriers to 0.008 eV on average (1% of their mean size), and 159 reaction energies to 0.012 eV (1%). A finer k-mesh moved such values by under 0.01 eV on average (under 1%), and by 0.17 eV at most.", "Energies are electronic ones, extrapolated to no smearing, with no zero-point, thermal or entropy terms and no spin–orbit coupling. They hold for this slab and coverage, and the slab's size wasn't varied for this case."], "reacting_bonds": {"site_and_mechanism": "the group's H moves to a surface As atom that is three or more bonds from its site, and its As atom bonds to a surface Ga atom that is two bonds from its site", "bonds_to_form": ["H127–As32", "As126–Ga17"], "bonds_to_break": ["As126–H127"]}, "outcome": "Two saddles were found on the path.", "values": [{"quantity": "barrier", "definition": "The energy of saddle 1 less that of the surface before the step. It's the path's largest rise from a minimum to a later saddle.", "eV": {"r²SCAN+rVV10": 1.34, "HSE06-D3(BJ)": 1.35, "rev-vdW-DF2": 1.28, "RPBE": 1.47}, "agreement": "The slab's 3 methods with dispersion span 0.07 eV, or 5% of r²SCAN+rVV10's value.", "zero_point_term_to_add_eV": {"r²SCAN+rVV10": -0.07}}, {"quantity": "reverse barrier", "definition": "The energy of saddle 1 less that of the path's end. It's the largest such rise on the way back from the path's end.", "eV": {"r²SCAN+rVV10": 0.79, "HSE06-D3(BJ)": 0.83, "rev-vdW-DF2": 0.7, "RPBE": 0.83}, "agreement": "The slab's 3 methods with dispersion span 0.13 eV, or 16% of r²SCAN+rVV10's value.", "zero_point_term_to_add_eV": {"r²SCAN+rVV10": -0.08}}, {"quantity": "reaction energy", "definition": "The energy of the path's end less that of the surface before the step. It's negative where the step releases energy. The product is the minimum in which this path ends, and may not be the lowest.", "eV": {"r²SCAN+rVV10": 0.55, "HSE06-D3(BJ)": 0.52, "rev-vdW-DF2": 0.58, "RPBE": 0.64}, "agreement": "The slab's 3 methods with dispersion agree on the sign, and span 0.06 eV, or 11% of r²SCAN+rVV10's value. RPBE, without dispersion, has the same sign as r²SCAN+rVV10.", "zero_point_term_to_add_eV": {"r²SCAN+rVV10": 0.01}}, {"quantity": "reaction energy to the lowest product found", "definition": "The same equation's energy, to the lowest product of a separate search over sites and conformers, which a learned potential proposed and DFT relaxed. No path to that product was calculated. This case's series take this value. Its route or site, before it relaxed: the form of a like step's lowest product. In it As6 is bonded to As4, As126 and Ga16; Ga14 is bonded to H128, As31, As27 and As4; Ga17 is bonded to As126, As31 and As35; As126 is bonded to H127, Ga17 and As6; H128 is bonded to Ga14.", "eV": {"r²SCAN+rVV10": 0.38, "HSE06-D3(BJ)": 0.44, "rev-vdW-DF2": 0.39, "RPBE": 0.39}, "agreement": "The slab's 3 methods with dispersion agree on the sign, and span 0.06 eV, or 16% of r²SCAN+rVV10's value. RPBE, without dispersion, has the same sign as r²SCAN+rVV10."}], "rate_constants": {"about": "log₁₀ of rates in s⁻¹ over one saddle at one site, by harmonic transition-state theory. Each takes its method's energies, and r²SCAN+rVV10's quantum vibrations of the atoms that the zero-point terms cover, with those under 50 cm⁻¹ raised to that. The spread is that of the methods with dispersion. It isn't the whole error, since tunnelling, other paths, anharmonic motion and the other atoms' entropy are left out. None is given where a barrier is too low for the theory, or from a molecule that the method binds by under 3kT. They haven't been checked against measurements, and aren't rates of growth or etching.", "tables": [{"of": "From the surface before the step over saddle 1.", "rates": [{"celsius": 400, "log10_per_second": {"r²SCAN+rVV10": 2.8, "HSE06-D3(BJ)": 2.7, "rev-vdW-DF2": 3.3, "RPBE": 1.9}, "spread_in_decades": 0.6}, {"celsius": 550, "log10_per_second": {"r²SCAN+rVV10": 4.6, "HSE06-D3(BJ)": 4.5, "rev-vdW-DF2": 5.0, "RPBE": 3.8}, "spread_in_decades": 0.5}, {"celsius": 700, "log10_per_second": {"r²SCAN+rVV10": 5.8, "HSE06-D3(BJ)": 5.8, "rev-vdW-DF2": 6.1, "RPBE": 5.1}, "spread_in_decades": 0.3}]}, {"of": "Backwards from the path's end over saddle 1.", "rates": [{"celsius": 400, "log10_per_second": {"r²SCAN+rVV10": 7.9, "HSE06-D3(BJ)": 7.7, "rev-vdW-DF2": 8.6, "RPBE": 7.7}, "spread_in_decades": 0.9}, {"celsius": 550, "log10_per_second": {"r²SCAN+rVV10": 8.9, "HSE06-D3(BJ)": 8.7, "rev-vdW-DF2": 9.5, "RPBE": 8.7}, "spread_in_decades": 0.8}, {"celsius": 700, "log10_per_second": {"r²SCAN+rVV10": 9.6, "HSE06-D3(BJ)": 9.5, "rev-vdW-DF2": 10.1, "RPBE": 9.5}, "spread_in_decades": 0.6}]}]}, "states": {"about": "All of these are r²SCAN+rVV10's, unless a key names another method. An atom's number is its place in the cell, and a bonded neighbour is any atom within about 1.3 times the sum of the covalent radii, which at a saddle can be a mere contact. Energies count from the surface before the step, with any arriving gas far away. An imaginary wavenumber is from DFT's curvature along a direction that the optimiser's model gave, so its size is a lower limit. Stiff vibrations are the harmonic ones above 1300 cm⁻¹, of the atoms around the reacting bonds alone. Bader's charges are left out where their basins were doubtful, and on a slab with covalent bonds between like atoms, where their signs can mislead. Löwdin's are on another scale, and are too positive by the electrons that their orbitals miss, as their mean shows. A slab's gap and edges are those of the whole thin slab at its k-points, surface states and underside included, so they aren't the material's own. Those points omit Γ, so they can overstate even the slab's gap, and serve only to compare states. The dipole is the whole cell's, and is positive where its positive end is on top.", "in_order": [{"state": "the surface before the step", "is": "a minimum", "energy_eV": 0.0, "lengths_Å": {"H127–As32": 4.27, "As126–Ga17": 4.86, "As126–H127": 1.52}, "stiff_vibrations_per_cm": [2145, 2158], "bonded_neighbours_Å": {"Ga17": "As6 2.40, As31 2.40, As35 2.44", "As32": "Ga48 2.46, Ga45 2.46, As36 2.54", "As126": "H128 1.52, H127 1.52, Ga14 2.43", "H127": "As126 1.52"}, "loewdin_charges_e": {"Ga17": 0.23, "As32": -0.08, "As126": 0.0, "H127": 0.02, "mean of all atoms": 0.03}, "gap_eV": {"r²SCAN+rVV10": 1.55, "HSE06-D3(BJ)": 1.99}, "band_edges_from_the_vacuum_eV": {"r²SCAN+rVV10": {"highest_filled": -5.21, "lowest_empty": -3.66}, "HSE06-D3(BJ)": {"highest_filled": -5.43, "lowest_empty": -3.44}}, "dipole_e_Å": -0.65}, {"state": "the path's start", "is": "a minimum", "energy_eV": 0.01, "lengths_Å": {"H127–As32": 3.2, "As126–Ga17": 4.94, "As126–H127": 1.52}}, {"state": "saddle 1", "is": "a saddle", "energy_eV": 1.34, "lengths_Å": {"H127–As32": 1.6, "As126–Ga17": 4.92, "As126–H127": 2.2}, "angles_deg": {"As126–H127–As32": 134, "H127–As126–Ga17": 66}, "imaginary_wavenumber_per_cm": 307, "stiff_vibrations_per_cm": [1448, 2139], "bonded_neighbours_Å": {"Ga17": "As6 2.39, As31 2.39, As35 2.44", "As32": "H127 1.60, Ga48 2.47, Ga45 2.49, As36 2.51", "As126": "H128 1.52, Ga14 2.37", "H127": "As32 1.60"}, "loewdin_charges_e": {"Ga17": 0.23, "As32": 0.11, "As126": -0.26, "H127": 0.06, "mean of all atoms": 0.03}, "gap_eV": {"r²SCAN+rVV10": 0.88, "HSE06-D3(BJ)": 1.2}, "dipole_e_Å": -0.76}, {"state": "intermediate 1", "is": "a minimum", "energy_eV": 1.25, "lengths_Å": {"H127–As32": 1.51, "As126–Ga17": 4.92, "As126–H127": 2.77}}, {"state": "saddle 2", "is": "a saddle", "energy_eV": 1.3, "lengths_Å": {"H127–As32": 1.52, "As126–Ga17": 4.2, "As126–H127": 2.58}, "angles_deg": {"As126–H127–As32": 133, "H127–As126–Ga17": 84}, "imaginary_wavenumber_per_cm": 36, "stiff_vibrations_per_cm": [2097, 2133], "bonded_neighbours_Å": {"Ga17": "As31 2.39, As6 2.40, As35 2.47", "As32": "H127 1.52, Ga48 2.47, Ga45 2.48, As36 2.51", "As126": "H128 1.52, Ga14 2.32", "H127": "As32 1.52"}, "loewdin_charges_e": {"Ga17": 0.21, "As32": 0.17, "As126": -0.32, "H127": 0.07, "mean of all atoms": 0.03}, "gap_eV": {"r²SCAN+rVV10": 0.77, "HSE06-D3(BJ)": 1.07}, "dipole_e_Å": -0.95}, {"state": "the path's end", "is": "a minimum", "energy_eV": 0.55, "lengths_Å": {"H127–As32": 1.51, "As126–Ga17": 2.56, "As126–H127": 2.84}, "stiff_vibrations_per_cm": [2136, 2184], "bonded_neighbours_Å": {"Ga17": "As31 2.44, As6 2.47, As126 2.56, As35 2.65", "As32": "H127 1.51, Ga45 2.48, Ga48 2.50, As36 2.49", "As126": "H128 1.52, Ga14 2.50, Ga17 2.56", "H127": "As32 1.51"}, "loewdin_charges_e": {"Ga17": 0.11, "As32": 0.16, "As126": -0.13, "H127": 0.06, "mean of all atoms": 0.03}, "gap_eV": {"r²SCAN+rVV10": 1.59, "HSE06-D3(BJ)": 2.03}, "dipole_e_Å": -0.82}]}, "structures": {"about": "Positions in Å of the reacting groups and the atoms that hold them, with the vacuum along +z. The slab is periodic in its plane, so two bonded atoms may be printed a cell apart. The minima and saddles are r²SCAN+rVV10's.", "the path's start": "As6 8.04 9.29 15.59; Ga14 10.17 6.11 14.09; Ga17 9.51 9.83 13.78; As31 10.15 7.94 12.45; As32 14.07 8.74 12.82; As35 10.09 11.98 12.76; As36 14.03 11.27 12.81; Ga45 15.77 8.10 11.16; Ga48 12.30 8.07 11.25; As126 12.06 6.02 15.61; H127 13.01 6.19 14.43; H128 11.99 7.53 15.81", "saddle 1": "As6 8.10 9.28 15.60; Ga14 10.42 6.16 14.08; Ga17 9.55 9.85 13.78; As31 10.09 7.96 12.42; As32 14.05 8.84 12.56; As35 10.10 11.99 12.77; As36 14.03 11.34 12.81; Ga45 15.92 8.05 11.13; Ga48 12.17 8.06 11.16; As126 12.76 6.18 14.43; H127 13.70 8.11 13.93; H128 12.80 5.36 15.71", "saddle 2": "As6 8.03 9.26 15.63; Ga14 10.35 6.17 14.16; Ga17 9.58 9.78 13.87; As31 10.04 7.93 12.43; As32 14.04 8.86 12.47; As35 10.10 11.95 12.80; As36 14.05 11.34 12.81; Ga45 15.95 8.06 11.11; Ga48 12.09 8.03 11.19; As126 12.31 6.87 15.18; H127 14.02 8.29 13.88; H128 12.27 5.81 16.28", "the path's end": "As6 7.96 9.28 15.64; Ga14 10.16 6.37 14.12; Ga17 9.97 9.53 14.23; As31 9.91 8.00 12.33; As32 14.02 8.84 12.43; As35 10.13 11.83 12.93; As36 14.04 11.30 12.81; Ga45 15.94 8.06 11.07; Ga48 12.02 8.04 11.17; As126 11.70 7.96 15.28; H127 14.12 8.34 13.85; H128 11.00 7.87 16.63"}, "run_times": ["relaxations with the learned potential PET-MAD and D3(BJ) (128 atoms): 26 s on 8 vCPUs (Intel Xeon).", "search for the step's paths with the learned potential PET-MAD and D3(BJ) (128 atoms): 2,179 s on 16 vCPUs (AMD EPYC).", "r²SCAN+rVV10 relaxation in our DFT code, with the learned potential PET-MAD choosing the steps, 4 runs (128 atoms): 92 to 228 s each on 16 vCPUs (AMD EPYC, Intel Xeon).", "r²SCAN+rVV10 single point in our DFT code, with a search for lower electronic states, 9 runs (128 atoms): 185 to 700 s each on 16 vCPUs (AMD EPYC, Intel Xeon).", "r²SCAN+rVV10 search for saddles and their ends in our DFT code, with the learned potential PET-MAD choosing the steps (128 atoms): 4,997 s on 16 vCPUs (Intel Xeon).", "search for the lowest product with the learned potential PET-MAD and D3(BJ) (128 atoms): 418 s on 16 vCPUs (AMD EPYC).", "rev-vdW-DF2 single point in our DFT code, with a search for lower electronic states, 2 runs (128 atoms): 114 to 232 s each on 16 vCPUs (AMD EPYC, Intel Xeon).", "RPBE single point in our DFT code, with a search for lower electronic states, 2 runs (128 atoms): 107 to 278 s each on 16 vCPUs (AMD EPYC, AMD EPYC 9755).", "HSE06-D3(BJ) single point in our DFT code, with a search for lower electronic states (128 atoms): 37 s on one H100.", "ωB97M-V single point in our DFT code, with a search for lower electronic states (128 atoms): 100 s on one H100.", "HSE06-D3(BJ) single point in our DFT code, with a search for lower electronic states (128 atoms): 1,903 s on 16 vCPUs (AMD EPYC).", "rev-vdW-DF2 single points on 3 structures in our DFT code, with a search for lower electronic states (128 atoms): 909 s on 16 vCPUs (Intel Xeon).", "RPBE single points on 3 structures in our DFT code, with a search for lower electronic states (128 atoms): 530 s on 16 vCPUs (AMD EPYC).", "a run of our DFT code that needed more memory (128 atoms): 4,345 s on 16 vCPUs (AMD EPYC).", "HSE06-D3(BJ) single points on 3 structures in our DFT code, with a search for lower electronic states (128 atoms): 2,584 s on 32 vCPUs (Intel Xeon).", "r²SCAN+rVV10 force constants by finite differences in our DFT code, 4 runs (128 atoms): 2,004 to 5,530 s each on 16 vCPUs (AMD EPYC, Intel Xeon)."]}